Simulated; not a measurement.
{"step": "Al(CH3CH(CH2)CH3)3* + RhF6* → Al(CH3CH(CH2)CH3)3F* + RhF5*", "abbreviations": {"CH3CH(CH2)CH3": "isobutyl, C4H9"}, "face": "RhAl(110)", "about": "Part of a network of reactions for the thermal atomic layer deposition of RhAl on itself. The slab was cut from the crystal at rev-vdW-DF2's lattice (a = 2.990 Å), and is 6.4 Å thick, with its lowest 50% of atoms held and Al and Rh outermost. In rev-vdW-DF2 it had the lowest surface energy of 8 endings of 5 low-index faces that aren't polar, each in its smallest cell, at chemical potentials midway between those of the film's equilibria with its two neighbouring solids. In rev-vdW-DF2's tests of this slab with Cl, CO and an adatom, a finer k-mesh than the energies' moved an energy of adsorption by up to 0.04 eV (2.3%), a wider cell (where the site was the same) by 0.009 eV (0.5%), and more held layers by 0.06 eV (3.7%), where the percentages are of those energies' mean size.", "method": "Plane-wave PAW DFT in our DFT code. rev-vdW-DF2 made the structures and vibrations, from starts that learned potentials proposed, and r²SCAN+rVV10, optB88-vdW and RPBE are single points on those structures. optB88-vdW is close kin to rev-vdW-DF2, so their agreement shows little, and RPBE has no dispersion, so it binds large fragments too weakly. A star marks what is adsorbed. Each fragment is alone in its cell on a clean face, where a film that grows is crowded and rough. Energies are electronic, with no zero-point energy unless they say so. The slab is Al56Rh56, with its lowest 56 atoms held, in a cell of 1.77 nm² by 25 Å, with a dipole correction. Its k-mesh is 2×2 shifted for structures and 2×2 shifted for energies, which are extrapolated from a Gaussian smearing of 0.2 eV. Each energy had a search for lower electronic states. rev-vdW-DF2's also tested for a magnet, and the other methods have spin only where it found one. Wavenumbers are with the slab held still, so by the reduced mass the stretch of a bond to one of its atoms is too low, by up to about half where that atom is much the lighter. Reactants and products are each at their lowest found, and apart, from runs that aren't among those timed here. For a metal complex that any cycle doses, a whole silane, H2, O2, O3 and N2O, that is only among the forms in which it lands from the gas. Atoms count as bonded within 1.22 times the sum of their covalent radii plus 0.1 Å, and hollows of different stacking aren't told apart.", "search": "The learned potential PET-MAD began 36 scans and 80 guesses with the bonds half made, and refined the lowest, which it also tried at 24 other places. Another learned potential climbed from 32 copies of the lowest tops. DFT tried 1 of the lowest paths, and a lower one may exist. Moves between sites and conformers are taken to be faster than the step. One calculator jumped between all these structures, which is the likely cause of any warning on its trajectory's energy.", "known_errors": ["Against 15 barriers of small molecules on Ru, Rh, Ir and NiAl, derived from measurements (three are those of functionals that match molecular beams, one of them RPBE), the mean absolute error was 0.41 eV (46% of the mean size) in rev-vdW-DF2, 0.50 (55%) in r²SCAN+rVV10, 0.35 (39%) in optB88-vdW and 0.16 (18%) in RPBE. On average rev-vdW-DF2 put the 7 from the gas 0.56 eV (77%) too low, the 5 splittings on the surface 0.29 eV (31%) too low and the 3 recombinations 0.28 eV (22%) too high. In rev-vdW-DF2, 29 differences between them of over 0.2 eV (0.87 on average) were 58% off, and 86% had the right sign. So rev-vdW-DF2 missed our pass mark (0.2 eV and 25%, with differences under 50% off and 85% right in sign). RPBE met it. Trends between faces are barely tested. No measured case had a halogen, a precursor or a large ligand, or was on Mo or a silicide.", "In all 26 whole reactions that were checked against tabulated enthalpies (of metal halides, carbonyls and RuO₄), all four methods put the way from the gaseous precursor to the film too far uphill, by a mean 1.6 to 1.9 eV a molecule (47% to 57% of the mean size). Their spread doesn't show this error, and how it's shared among the steps is unknown.", "A random 162 steps were searched again on PET-MAD alone, about three times as hard and from another seed. In rev-vdW-DF2 its top was over 0.1 eV lower (about 14% of a typical barrier) in 24, and that much higher in 11. Only 10 of the lower ones were converged saddles that lead to the products, and those were at most 0.5 eV lower.", "As a test of the program alone, VASP made r²SCAN+rVV10 single points on the same structures for 1099 steps of smaller fragments without spin. Its barriers differed from our DFT code's by a mean 0.004 eV (0.6% of their mean size), and by at most 0.03."], "outcome": "On the lowest proposed path DFT found no saddle, and its start relaxed straight to the products. The top is no stationary point: DFT relaxed it with its reacting coordinates held where PET-MAD's path was highest, and with springs on any other bond within the adsorbate that was about to part.", "top_above_the_reactants_eV": {"r²SCAN+rVV10": -2.37, "optB88-vdW": -2.21, "RPBE": -1.32}, "reaction_energy_eV": {"rev-vdW-DF2": -3.89, "r²SCAN+rVV10": -4.12, "optB88-vdW": -4.2, "RPBE": -3.89, "range": "0.31 eV, 8% of their mean size (0.31 eV without RPBE)", "signs": "agree"}, "rates": {"about": "By transition-state theory, at kT/h over the highest in free energy of the top and the two sides, with no tunnelling, diffusion or count of equivalent paths. Where two fragments meet, a constant is per site, and is to be multiplied by both coverages. The adsorbate's atoms vibrate harmonically on a rigid slab, with imaginary modes and those under 50 cm⁻¹ raised to that, which understates the entropy of what is loosely bound.", "°C": [200, 300, 400], "forward": "In every method its free energy only falls, so it's at the theory's ceiling of kT/h, about 1e13 per s.", "backward": {"rev-vdW-DF2_zero_point_change_to_the_top_eV": 0.05, "rev-vdW-DF2_prefactor_over_the_top_at_300_°C_per_s": "9.5e+10", "log10_rate_constant_per_s": {"rev-vdW-DF2": [-28.8, -21.5, -16.4], "r²SCAN+rVV10": [-31.2, -23.5, -18.0], "optB88-vdW": [-32.1, -24.2, -18.7], "RPBE": [-28.7, -21.4, -16.3], "range": [3.4, 2.8, 2.4], "range_without_RPBE": [3.3, 2.7, 2.3]}}}, "in_rev-vdW-DF2": {"apart": {"Al(CH3CH(CH2)CH3)3*": "Al to 1 Al and 2 Rh; H to 1 Rh (×2); C to 1 Rh", "RhF6*": "Rh to 1 Al; F to 1 Al (×3)", "Al(CH3CH(CH2)CH3)3F*": "H to 1 Rh; F to 1 Al", "RhF5*": "Rh to 1 Rh; F to 1 Al (×4)"}, "along_the_path": {"top": {"eV_against_the_top_on_the_structures_mesh": 0.0, "parting_Rh41–F45_Å": 2.77, "forming_Al1–F45_Å": 2.55, "bonded": "Al to 2 Al and 2 Rh; C to 1 Rh; H to 1 Rh (×2); C to 1 Al; Rh to 1 Rh; F to 1 Al (×4)"}, "after": {"eV_against_the_top_on_the_structures_mesh": -2.57, "parting_Rh41–F45_Å": 3.36, "forming_Al1–F45_Å": 1.79, "bonded": "Al to 2 Al and 1 Rh; C to 1 Rh; C to 1 Al and 1 Rh; Rh to 2 Al and 1 Rh; F to 2 Al; F to 1 Al (×4); F to 1 Rh"}}, "at_the_top": {"bonds_to_the_slab_Å": {"Al1–Rh(s)": [2.49, 2.75], "Al1–Al(s)": [2.66, 3.07], "C2–Rh(s)": [2.3], "H9–Rh(s)": [1.99], "C28–Al(s)": [2.17], "H32–Rh(s)": [2.0], "Rh41–Rh(s)": [2.89], "F42–Al(s)": [1.79], "F43–Al(s)": [1.75], "F44–Al(s)": [1.77], "F45–Al(s)": [1.75]}, "own_bonds_Å": {"Al1–C2": 2.29, "Al1–H3": 1.86, "C2–C5": 1.55, "C5–C7": 1.52, "C5–C11": 1.54, "Al1–C15": 2.02, "C15–C18": 1.54, "C18–C20": 1.53, "C18–C24": 1.53, "Al1–C28": 2.36, "C28–C31": 1.54, "C31–H32": 1.15, "C31–C33": 1.52, "C31–C37": 1.53, "Rh41–F42": 2.27, "Rh41–F43": 2.27, "Rh41–F44": 2.28, "Rh41–F46": 1.91, "Rh41–F47": 1.89}, "bader_charge_e": -2.79, "bader_charges_e": {"Al1": 2.09, "C2": -0.38, "C5": 0.08, "C7": 0.01, "C11": 0.02, "C15": -0.63, "C18": 0.09, "C20": 0.01, "C24": 0.02, "C28": -0.78, "C31": 0.07, "C33": 0.02, "C37": 0.02, "Rh41": 1.25, "F42": -0.82, "F43": -0.83, "F44": -0.83, "F45": -0.9, "F46": -0.56, "F47": -0.54}, "work_function_eV": {"clean": 5.02, "with_it": 5.3}, "d_band_centre_of_the_bonded_atoms_when_clean_eV": -1.62, "moment_of_the_cell_μB": 1.15, "largest_move_of_a_slab_atom_Å": 0.26, "wavenumbers_cm-1": "92i 8i 45 56 63 65 71 76 79 88 92 98 101 117 123 126 131 143 147 161 165 174 175 182 190 194 198 201 212 216 221 222 234 249 256 261 268 279 293 314 330 349 363 383 412 421 429 436 453 469 489 500 506 521 525 536 558 568 597 650 790 797 804 853 878 899 917 920 936 940 945 950 974 1021 1023 1031 1038 1068 1116 1123 1143 1149 1161 1168 1173 1200 1227 1240 1253 1279 1290 1299 1312 1317 1331 1335 1346 1354 1363 1365 1371 1380 1412 1413 1424 1425 1439 1441 1441 1447 1448 1451 1453 1469 2366 2604 2618 2831 2844 2858 2882 2892 2906 2916 2924 2934 2936 2947 2961 2978 2978 2996 2997 2997 2998 3006 3007 3009 3020 3031 3040", "structure_Å": "Al1 0.00 0.00 2.04; C2 1.59 1.62 2.34; H3 0.84 1.27 3.11; H4 1.30 2.68 2.42; C5 2.96 1.44 3.06; H6 3.52 0.58 2.63; C7 3.80 2.70 2.92; H8 4.81 2.58 3.34; H9 3.96 2.98 1.83; H10 3.30 3.57 3.38; C11 2.75 1.18 4.56; H12 2.19 0.24 4.73; H13 3.71 1.09 5.08; H14 2.17 2.00 5.01; C15 -1.16 -0.48 3.61; H16 -1.71 -1.36 3.24; H17 -0.43 -0.88 4.35; C18 -2.14 0.42 4.38; H19 -2.52 -0.21 5.21; C20 -3.37 0.83 3.56; H21 -4.10 1.34 4.20; H22 -3.10 1.53 2.76; H23 -3.86 -0.05 3.12; C24 -1.45 1.62 5.04; H25 -0.63 1.28 5.70; H26 -1.03 2.31 4.30; H27 -2.15 2.20 5.65; C28 1.62 -1.68 2.39; H29 2.72 -1.52 2.29; H30 1.41 -1.11 3.32; C31 1.41 -3.17 2.72; H32 1.67 -3.78 1.78; C33 0.00 -3.58 3.13; H34 -0.23 -3.20 4.14; H35 -0.09 -4.68 3.15; H36 -0.78 -3.19 2.45; C37 2.40 -3.64 3.79; H38 2.31 -4.72 3.98; H39 3.44 -3.42 3.51; H40 2.17 -3.11 4.73; Rh41 -0.93 4.93 2.58; F42 1.09 4.76 1.56; F43 -2.94 5.59 1.77; F44 -0.67 7.07 1.87; F45 -1.18 2.26 1.88; F46 0.36 4.26 3.82; F47 -2.24 4.82 3.95; Al(s) -1.04 2.18 0.14; Al(s) 1.45 -1.34 0.25; Rh(s) -1.02 -0.44 -0.19; Rh(s) 1.45 1.27 0.07; Rh(s) 3.88 3.04 -0.15; Rh(s) 1.44 -3.87 -0.20; Rh(s) -1.03 4.74 -0.30; Al(s) 1.42 3.87 0.04; Al(s) -3.45 5.62 0.09; Al(s) -0.98 7.36 0.15"}}, "notes": ["RhF6* is taken as it lands from the gas, with no full bond from its Rh to the slab. A form with one may be much lower, and may be the one in which it lands on another face.", "Whatever has over nine atoms other than H is in a wider cell than the rest. Each energy is taken against its own cell's clean slab.", "Past the top further bonds part, to give Al(CH3CH(CH2)CH3)F* + RhF4* + 2 CH3CH(CH2)CH3* + F*, so the path doesn't end at the equation's products, and any backward rate follows only from detailed balance.", "In rev-vdW-DF2, r²SCAN+rVV10, optB88-vdW, RPBE the top lies below the reactants or the products, so the barrier is only the rise to the higher of those."], "run_times": ["a search for a fragment's poses with the learned potential PET-MAD (152 atoms): 2,485 s on 16 vCPUs (Intel Xeon).", "a search for a step's saddles with the learned potential PET-MAD (159 atoms): 7,363 s on 16 vCPUs (AMD EPYC).", "rev-vdW-DF2 search for a saddle and its ends in our DFT code, with the learned potential PET-MAD choosing the steps (159 atoms): 5,617 s on 16 vCPUs (AMD EPYC).", "rev-vdW-DF2 relaxation of a slab in our DFT code (112 atoms): 67 s on 16 vCPUs (AMD EPYC).", "rev-vdW-DF2 single point on a slab in our DFT code, with a search for lower electronic states, 3 runs (112 to 159 atoms): 44 to 496 s each on 16 vCPUs (AMD EPYC).", "r²SCAN+rVV10 single point on a slab in our DFT code, with a search for lower electronic states, 2 runs (112 to 159 atoms): 207 to 467 s each on 16 vCPUs (AMD EPYC).", "optB88-vdW single point on a slab in our DFT code, with a search for lower electronic states, 2 runs (112 to 159 atoms): 58 to 508 s each on 16 vCPUs (AMD EPYC).", "RPBE single point on a slab in our DFT code, with a search for lower electronic states, 2 runs (112 to 159 atoms): 45 to 664 s each on 16 vCPUs (AMD EPYC, Intel Xeon).", "searches for saddles and their ends with a learned potential, and not DFT (159 atoms): 62 s on one shared H100.", "rev-vdW-DF2 force constants of an adsorbate by finite differences in our DFT code, 8 runs (159 atoms): 2,022 to 6,561 s each on 16 vCPUs (AMD EPYC, Intel Xeon)."]}